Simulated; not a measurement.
{"formula": "Ba3Sb2S7", "space_group": "C2/c", "property": "point defect", "of": {"defect": "interstitial H"}, "method": {"name": "DD-RSH-CAM supercell at one k-point, with the atoms held where r²SCAN+rVV10 left them after a search in PBEsol, and corrected for its size", "program": "VASP 6.6.1, with our DFT code for the band gap and the permittivities, and pydefect 0.10.1 for the correction"}, "notes": ["Charges from +1 to −1 were calculated, in a supercell of 48 atoms whose images lie 11.0 Å apart. There, at one mean-value k-point, away from Γ, VASP relaxed eleven defect structures with PBEsol, and then, with r²SCAN+rVV10, the best at each charge that the defect held. A relaxation stops, often at its first step in the second functional, once it is predicted to gain under 4 meV more in the first or 8 meV in the second, and that gain is counted. One that runs out of steps may have up to 50 meV left. The size correction (after Kumagai and Oba) uses a static permittivity of 10.5 to 12.3 by axis.", "Only its likeliest places were calculated, so a lower one may have been missed. Only the nearest neighbours are listed, so longer bonds may be left out.", "The remaining notes are on the crystal's structure and ground state.", "The gap in r²SCAN+rVV10 is typically 20 to 30% too narrow, by our tests."], "caution": "Some of these results are doubtful; see the notes after them.", "values": {"host_band_gap_eV": 3.29, "stable_charges": [1, -1], "transition_levels": [{"charges": "+1/-1", "above_valence_band_eV": 1.75, "below_conduction_band_eV": 1.54}]}, "structure": {"cell": {"a": 18.337, "b": 12.249, "c": 13.159, "beta": 110.14}, "sites": [["Ba", "8f", 0.0982, 0.0038, 0.1727], ["Ba", "8f", 0.1061, 0.4988, 0.1766], ["Ba", "8f", 0.131, 0.2551, 0.4428], ["Sb", "8f", 0.0836, 0.2769, 0.9079], ["Sb", "8f", 0.2304, 0.0283, 0.9897], ["S", "8f", 0.0523, 0.251, 0.6278], ["S", "8f", 0.0542, 0.2539, 0.1804], ["S", "8f", 0.0791, 0.4796, 0.9122], ["S", "8f", 0.0856, 0.0083, 0.9153], ["S", "8f", 0.1418, 0.2517, 0.1137], ["S", "8f", 0.2458, 0.1013, 0.6349], ["S", "8f", 0.2476, 0.1033, 0.362]], "relaxed_in": "r²SCAN+rVV10", "starting_structure": "a calculated one from the Materials Project"}, "ground_state": {"method": "r²SCAN+rVV10", "program": "our DFT code", "energy_above_hull_meV_per_atom": 0, "magnetic_order": "none"}, "notes_on_the_results": {"notes": ["VASP then ran DD-RSH-CAM on five of the defect's structures and on the perfect cell, with the atoms held. Those are the states that were stable in r²SCAN or might become so, and the hybrid hasn't tested any other charge. The valence-band top is the perfect cell's highest level, moved by r²SCAN's step from its k-point to the true top, and the gap of 3.3 eV is DD-RSH-CAM's by our DFT code. These values leave out spin–orbit coupling, which hardly changes the ground state's gap. DD-RSH-CAM's share of exact exchange falls from 100% at short range to 19% at long range, which is the inverse of the crystal's electronic permittivity, and is half way between at 0.4 Å.", "As the Fermi level rises through the gap, the defect's charge goes from +1 to −1. (+1/−1) lies 1.75 eV above the valence-band top and 1.54 eV below the conduction-band bottom. It takes more than one electron at once (negative U), and there the charge 0 lies 0.66 eV higher.", "Counting from the valence-band top, the study from r²SCAN+rVV10's energies, in HSE06's gap of 2.8 eV, has (+1/−1) at 1.23 eV. That puts (+1/−1) 1.55 eV below HSE06's conduction-band bottom.", "At a charge of +1, it has 1 S at 1.38 Å. At a charge of −1, it has 1 S at 1.37 Å.", "At a charge of −1, DD-RSH-CAM leaves a force of 1.2 eV/Å, net of any in the perfect cell, on an atom, so that state might gain up to some tenths of an eV by relaxing.", "In r²SCAN+rVV10 the lowest state at a charge of −1 came from the proton's own structure, and lies 0.96 eV below the best from the other starting structures. From +1 to that state the H stays bonded to S, and one S–S bond lengthens from 2.07 to 3.04 Å."], "on_the_method": {"known_error": "This sort of defect wasn't checked systematically, but donors' levels deeper than 0.1 eV were 0.4 eV from measured ones on average, and anion vacancies' 0.2 eV."}}, "run_times": {"this_property": ["Our DFT code, r²SCAN DFPT permittivity and Born charges with their ground state (48 atoms, 16 k-points, further k-points of its own for the field's response): 1.9 min on 16 vCPUs (AMD EPYC).", "Our DFT code, RPA@r²SCAN dielectric matrix at one q-point with its ground state (48 atoms, 1 k-point, 5,788 empty bands, 100 eV screening cutoff): 29 min on 16 vCPUs (AMD EPYC).", "Our DFT code, DD-RSH-CAM single point (48 atoms, 4 k-points): 4.8 min on 32 vCPUs (AMD EPYC).", "Our DFT code, DD-RSH-CAM's screened stand-in single point with band energies (48 atoms, 4 k-points, bands at 3 k-points): 8.6 min on 32 vCPUs (AMD EPYC).", "Our DFT code, r²SCAN single point, 2 runs (48 atoms): 11 s (9 k-points) and 28 s (30 k-points) on 16 vCPUs (AMD EPYC).", "Our DFT code, r²SCAN single point with band energies, 3 runs (48 atoms, 9 k-points): from 45 s (bands at 37 k-points) to 59 s (bands at 34 k-points) on 16 vCPUs (AMD EPYC), summing to 2.5 min.", "Our DFT code, HSE06 single point with band energies (48 atoms, 4 k-points, bands at 3 k-points): 7.3 min on 32 vCPUs (AMD EPYC).", "Our DFT code, r²SCAN single point with band energies (48 atoms, 18 k-points, bands at 4 k-points): 16 s on 16 vCPUs (AMD EPYC).", "Our DFT code, r²SCAN DFPT Γ-point phonons, permittivity and Born charges with their ground state (48 atoms, 16 k-points, further k-points of its own for the field's response): 5.2 min on 16 vCPUs (AMD EPYC).", "pydefect, finite-size charge corrections, 42 runs: 2 to 4 s each on 4 vCPUs (AMD EPYC), summing to 1.7 min.", "Its runs, timed or not, include those on the perfect crystal, and the semilocal search for the defect's structures."]}}